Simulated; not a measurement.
{"material": "amorphous SiO₂/largely crystalline HfO₂ with an oxide layer of 50% Al and 50% Ca, at 3.6×10¹⁴ cations/cm²", "family": "thinner and thicker dipole layers between amorphous silica and largely crystalline hafnia", "design": {"dopant": "Al", "codopant": "Ca", "share": 50, "cations": 4}, "added_cations_1e14_per_cm2": {"Al": 1.81, "Ca": 1.81}, "method": "Learned potentials made this structure. NEP89 quenched the two films, and PET-MAD relaxed them, and then, with every mass set to 25 u, melted the middle of the stack at 5000 K, held it at 3200 K for 4.5 ps, cooled it to 1400 K in 9 ps and then to 100 K, and relaxed it. r²SCAN at 500 eV (PAW, Γ point, dipole correction) then relaxed it for up to 12 steps, towards 0.12 eV/Å. Atoms tagged 0 stayed where the potentials put them, and those tagged 2 moved as one body. The undoped stacks' and crystalline oxides' values were calculated beforehand in the DFT code, with the same PAW files. A threshold shift is the vacuum step of a blank, which is the same stack with a layer of HfO₂, less this stack's. The blank's layer has as many cations as this one. What HSE06 adds to the blank is taken from a blank with eight. No cell was tested for whether bonds still join the silica to the hafnia.", "check_against_measurements": "At this dose the method failed its check. With La, Al and Y, mean shifts from the blank were 0.165 V off, where predicting no shift gives 0.166, though the three came out in the measured order. From the stack with no layer, which wasn't the check's zero, they were 0.05 V off. The measured values were interpolated or scaled from other doses, and the other elements and quantities are unchecked at this one. Measured with Al alone, in other stacks: +40 mV for each 10¹⁴/cm² (Suarez-Segovia et al., IEEE Electron Device Letters), and +0.12 V for 0.56 nm of its oxide (Zheng et al., IEEE Transactions on Electron Devices, 2022). No measured shift was compared for Ca.", "limits": "There is no silicon channel, gate metal or fixed charge, and the layer was put at the interface by hand. The potentials have no explicit long-range electrostatics. PET-MAD's energies favour large dipoles more than r²SCAN's do, so it probably exaggerates differences between layers. The slab's free faces can set its gap. The melt's height is fixed by an assumed volume for each oxide, which the added thickness mostly repeats.", "note": "This is one small glass. Its step scatters from glass to glass by 0.6 to 1.2 V, depending on the layer, so only the mean of many is a prediction. A state's shares are as the DFT code divides it among the atoms, and another division would give other shares.", "zero_of_the_shifts": "The blank only adds HfO₂ to HfO₂, which should shift nothing, yet its vacuum step lies 0.21 ± 0.05 V from that of the stack with no layer, for an unknown cause. So the zero of these shifts is unsure by about that much, and those from the blank were mostly more negative than the measured ones.", "threshold_shift_of_all_cells_V": {"mean": -0.305, "standard_error": 0.076, "cells": 128, "mean_from_the_stack_with_no_layer": -0.091}, "r2SCAN": {"vacuum_step_hafnia_less_silica_eV": -1.835, "slab_gap_eV": 3.772, "highest_filled_state_shares": {"O": 0.96, "Si": 0.04, "Hf": 0.0, "Ca": 0.0, "Al": 0.0}, "lowest_empty_state_shares": {"O": 0.38, "Si": 0.0, "Hf": 0.61, "Ca": 0.0, "Al": 0.0}, "threshold_shift_V": 0.197, "largest_force_left_eV_per_angstrom": 0.113, "dopants": {"Al": {"effective_coordination_number": 3.96, "oxygen_bond_angstrom": 1.783, "share_of_its_oxygens_on_Si": 0.38, "share_of_its_oxygens_on_Hf": 0.75}, "Ca": {"effective_coordination_number": 5.25, "oxygen_bond_angstrom": 2.337, "share_of_its_oxygens_on_Si": 0.09, "share_of_its_oxygens_on_Hf": 1.0}}, "Si_O_Si_bridges": 44, "oxygens_on_one_Si": 8, "O_O_bonds": 0}, "HSE06_on_that_structure": {"vacuum_step_hafnia_less_silica_eV": -1.963, "slab_gap_eV": 4.886}, "structure_from_the_learned_potentials": {"cell_angstrom": [10.5, 10.5, 28.0], "elements": "O O Si O Si O Si O O O O Si O Si O O Si O O O O O O Si O O O O Si O O O Si Si Si O O Si O O Si O Si O O Si Si O O Si O Si Si O Si Si O O O O O O O O O O O Si O O Si Si O O Hf Hf O O O Hf Hf O O O O Hf Hf O Hf O Hf Hf O O O O O O O Hf Hf O O O O O O O O O Hf Hf O O O Hf Hf O O Hf O Hf O O O O Hf O Hf Hf O Hf Hf O O O O O Hf O Hf O O O Ca O Ca O O Al O O Al", "tags": "000011001110110101010000001100001000010110110011101011110100011001001010111221221112122122212111212211112111122112121222212221112221122212121221111111111", "positions_angstrom": [[2.664, 7.051, 7.672], [5.564, 3.476, 8.143], [6.219, 0.589, 7.173], [2.446, 10.055, 9.083], [0.963, 3.52, 11.654], [8.291, 9.98, 10.228], [6.163, 3.412, 6.642], [1.375, 8.033, 5.639], [6.32, 0.153, 13.02], [6.628, 6.966, 10.284], [0.134, 0.459, 10.134], [8.824, 4.387, 7.46], [4.847, 6.523, 12.317], [3.89, 2.623, 11.991], [7.292, 1.156, 8.285], [9.235, 6.56, 10.038], [5.41, 6.345, 6.149], [4.005, 7.219, 9.95], [6.736, 7.254, 5.84], [7.47, 0.571, 15.214], [0.376, 8.959, 7.89], [8.032, 5.595, 8.14], [9.531, 3.603, 8.701], [0.558, 3.048, 8.723], [3.46, 4.846, 8.721], [6.916, 9.828, 6.438], [10.192, 2.729, 12.272], [5.96, 0.533, 10.388], [0.179, 8.973, 6.292], [4.008, 6.889, 5.455], [3.392, 2.081, 8.743], [5.607, 4.732, 5.825], [9.57, 5.786, 11.414], [7.649, 8.38, 6.63], [3.836, 6.4, 8.599], [9.908, 4.815, 6.32], [5.872, 1.86, 6.176], [8.589, 2.991, 11.974], [5.21, 6.528, 7.748], [0.26, 8.709, 10.552], [9.223, 7.142, 14.052], [7.77, 8.082, 8.241], [5.225, 7.352, 11.003], [8.49, 4.575, 11.585], [9.162, 8.438, 5.993], [3.307, 0.58, 8.121], [7.876, 6.802, 9.209], [7.716, 2.652, 13.264], [9.422, 6.974, 12.475], [0.934, 4.253, 6.214], [0.555, 5.103, 11.568], [4.21, 3.451, 9.007], [7.468, 0.841, 9.879], [3.986, 0.983, 11.895], [0.861, 9.673, 9.317], [5.301, 0.02, 11.756], [0.987, 2.714, 5.593], [4.442, 3.36, 10.641], [1.383, 4.032, 7.744], [1.86, 5.415, 5.581], [4.829, 0.07, 7.869], [1.239, 3.035, 10.146], [8.093, 2.089, 10.702], [2.594, 0.757, 6.666], [7.766, 3.491, 6.661], [8.201, 3.68, 17.844], [0.278, 0.039, 5.785], [2.464, 6.873, 6.052], [4.998, 8.889, 11.671], [0.528, 1.597, 7.974], [9.707, 9.93, 11.07], [1.073, 1.298, 6.444], [4.785, 2.996, 13.294], [1.43, 8.964, 16.388], [3.616, 5.186, 18.392], [2.509, 8.754, 22.124], [1.038, 8.756, 20.731], [6.825, 8.613, 16.735], [9.009, 8.765, 20.524], [2.511, 1.752, 22.124], [3.964, 8.692, 18.453], [8.101, 10.371, 18.041], [0.331, 5.475, 16.796], [1.363, 0.005, 22.545], [2.455, 10.177, 18.638], [2.51, 5.25, 22.122], [10.426, 3.503, 21.009], [3.232, 9.586, 14.003], [7.763, 5.255, 22.108], [3.808, 7.002, 22.494], [5.173, 7.004, 21.019], [1.69, 1.823, 18.481], [3.806, 0.003, 22.499], [2.32, 7.366, 18.188], [9.272, 10.132, 12.608], [2.382, 3.184, 12.395], [9.01, 1.754, 20.526], [5.315, 10.177, 18.848], [1.041, 5.252, 20.726], [5.17, 0.004, 21.021], [9.491, 5.261, 18.141], [5.267, 6.849, 14.994], [1.894, 1.44, 16.584], [4.965, 6.986, 18.903], [3.755, 8.758, 20.538], [5.258, 4.076, 18.573], [10.155, 7.236, 18.868], [3.158, 5.448, 16.509], [10.416, 3.081, 18.807], [6.285, 8.755, 20.725], [5.174, 3.503, 21.018], [8.679, 1.692, 18.48], [0.076, 7.374, 14.828], [6.287, 1.752, 20.732], [6.704, 1.829, 17.762], [10.428, 7.004, 21.007], [7.068, 6.944, 15.771], [9.06, 7.007, 22.477], [6.617, 0.002, 22.543], [7.762, 8.755, 22.11], [9.013, 5.256, 20.523], [4.081, 7.805, 13.725], [1.363, 3.504, 22.545], [9.058, 0.007, 22.487], [3.759, 1.751, 20.538], [4.3, 9.211, 16.573], [0.884, 8.934, 18.274], [10.49, 0.294, 18.849], [7.764, 1.753, 22.114], [10.425, 0.007, 21.011], [3.807, 3.499, 22.494], [6.236, 0.009, 16.97], [6.237, 2.114, 14.484], [6.287, 5.255, 20.724], [6.618, 3.507, 22.54], [1.365, 7.001, 22.54], [7.87, 6.253, 17.5], [9.058, 3.506, 22.48], [1.593, 6.806, 16.01], [3.759, 5.25, 20.538], [3.035, 10.478, 15.731], [1.041, 1.755, 20.729], [6.619, 7.006, 22.538], [8.362, 5.922, 14.67], [7.724, 8.235, 18.728], [2.555, 3.55, 18.662], [4.187, 4.794, 14.653], [8.069, 8.359, 14.322], [6.066, 3.711, 15.724], [6.468, 3.529, 17.439], [4.82, 1.056, 15.667], [2.652, 6.648, 14.25], [7.916, 10.074, 13.776]]}, "structure_after_r2SCAN": {"cell_angstrom": [10.5, 10.5, 28.0], "elements": "O O Si O Si O Si O O O O Si O Si O O Si O O O O O O Si O O O O Si O O O Si Si Si O O Si O O Si O Si O O Si Si O O Si O Si Si O Si Si O O O O O O O O O O O Si O O Si Si O O Hf Hf O O O Hf Hf O O O O Hf Hf O Hf O Hf Hf O O O O O O O Hf Hf O O O O O O O O O Hf Hf O O O Hf Hf O O Hf O Hf O O O O Hf O Hf Hf O Hf Hf O O O O O Hf O Hf O O O Ca O Ca O O Al O O Al", "tags": "000011001110110101010000001100001000010110110011101011110100011001001010111221221112122122212111212211112111122112121222212221112221122212121221111111111", "positions_angstrom": [[2.664, 7.051, 7.672], [5.564, 3.476, 8.143], [6.219, 0.589, 7.173], [2.446, 10.055, 9.083], [1.066, 3.541, 11.627], [8.332, 9.99, 10.229], [6.163, 3.412, 6.642], [1.375, 8.033, 5.639], [6.436, 0.079, 13.057], [6.674, 6.959, 10.276], [0.164, 0.476, 10.103], [8.824, 4.387, 7.46], [4.983, 6.547, 12.342], [3.996, 2.644, 12.007], [7.292, 1.156, 8.285], [9.283, 6.583, 10.028], [5.41, 6.345, 6.149], [4.03, 7.184, 9.975], [6.736, 7.254, 5.84], [7.686, 0.625, 15.183], [0.376, 8.959, 7.89], [8.032, 5.595, 8.14], [9.531, 3.603, 8.701], [0.558, 3.048, 8.723], [3.46, 4.846, 8.721], [6.916, 9.828, 6.438], [10.301, 2.758, 12.263], [6.043, 0.601, 10.444], [0.179, 8.973, 6.292], [4.008, 6.889, 5.455], [3.392, 2.081, 8.743], [5.607, 4.732, 5.825], [9.681, 5.815, 11.394], [7.649, 8.38, 6.63], [3.836, 6.4, 8.599], [9.908, 4.815, 6.32], [5.872, 1.86, 6.176], [8.71, 3.012, 11.929], [5.21, 6.528, 7.748], [0.301, 8.725, 10.545], [9.524, 7.181, 14.06], [7.77, 8.082, 8.241], [5.278, 7.35, 10.991], [8.604, 4.603, 11.578], [9.162, 8.438, 5.993], [3.307, 0.58, 8.121], [7.915, 6.804, 9.204], [7.828, 2.641, 13.201], [9.598, 7.0, 12.47], [0.934, 4.253, 6.214], [0.667, 5.125, 11.517], [4.21, 3.451, 9.007], [7.532, 0.866, 9.873], [4.094, 1.003, 11.952], [0.874, 9.678, 9.301], [5.4, 0.033, 11.793], [0.987, 2.714, 5.593], [4.507, 3.359, 10.633], [1.383, 4.032, 7.744], [1.86, 5.415, 5.581], [4.829, 0.07, 7.869], [1.281, 3.029, 10.124], [8.214, 2.113, 10.654], [2.594, 0.757, 6.666], [7.766, 3.491, 6.661], [8.574, 3.727, 17.826], [0.278, 0.039, 5.785], [2.464, 6.873, 6.052], [5.078, 8.907, 11.64], [0.528, 1.597, 7.974], [9.762, 9.952, 11.046], [1.073, 1.298, 6.444], [4.915, 3.021, 13.305], [1.73, 9.0, 16.421], [4.003, 5.24, 18.397], [2.898, 8.809, 22.134], [1.428, 8.812, 20.741], [7.15, 8.672, 16.76], [9.398, 8.82, 20.534], [2.9, 1.807, 22.134], [4.348, 8.729, 18.457], [8.494, 10.431, 18.004], [0.678, 5.517, 16.808], [1.752, 0.06, 22.555], [2.844, 10.232, 18.631], [2.899, 5.305, 22.132], [10.816, 3.558, 21.018], [3.514, 9.686, 14.048], [8.153, 5.31, 22.118], [4.197, 7.058, 22.504], [5.562, 7.059, 21.028], [2.072, 1.886, 18.509], [4.196, 0.058, 22.509], [2.687, 7.434, 18.216], [9.386, 10.195, 12.586], [2.483, 3.206, 12.368], [9.399, 1.809, 20.536], [5.697, 10.216, 18.861], [1.431, 5.308, 20.735], [5.56, 0.059, 21.031], [9.843, 5.314, 18.158], [5.626, 6.957, 14.963], [2.191, 1.513, 16.614], [5.351, 7.033, 18.915], [4.145, 8.813, 20.548], [5.651, 4.143, 18.567], [10.537, 7.286, 18.879], [3.513, 5.511, 16.524], [10.796, 3.147, 18.83], [6.674, 8.81, 20.735], [5.563, 3.558, 21.028], [9.065, 1.752, 18.477], [0.409, 7.407, 14.791], [6.676, 1.807, 20.742], [7.074, 1.878, 17.797], [10.818, 7.06, 21.017], [7.4, 7.001, 15.807], [9.449, 7.062, 22.486], [7.006, 0.057, 22.553], [8.151, 8.811, 22.12], [9.402, 5.311, 20.533], [4.377, 7.918, 13.745], [1.752, 3.559, 22.555], [9.448, 0.062, 22.497], [4.148, 1.806, 20.548], [4.621, 9.238, 16.568], [1.25, 8.986, 18.318], [10.875, 0.352, 18.874], [8.154, 1.808, 22.124], [10.814, 0.062, 21.021], [4.196, 3.555, 22.504], [6.575, 0.073, 16.982], [6.408, 2.156, 14.482], [6.676, 5.31, 20.734], [7.007, 3.563, 22.549], [1.755, 7.057, 22.55], [8.235, 6.319, 17.542], [9.447, 3.561, 22.489], [1.912, 6.861, 16.029], [4.148, 5.305, 20.548], [3.321, 10.523, 15.791], [1.43, 1.81, 20.739], [7.008, 7.061, 22.548], [8.694, 5.964, 14.719], [8.105, 8.318, 18.732], [2.949, 3.605, 18.697], [4.523, 4.932, 14.614], [8.379, 8.403, 14.369], [6.377, 3.747, 15.719], [6.835, 3.564, 17.423], [5.087, 1.117, 15.749], [2.986, 6.743, 14.301], [8.089, 10.095, 13.777]]}, "run_times": ["melt and quench of 2 cells with the learned potential PET-MAD, 64 runs (153 atoms): 3,004 to 7,152 s each on 4 vCPUs (AMD EPYC).", "r²SCAN relaxation, 128 runs (153 atoms): 80 to 699 s each on 16 vCPUs (AMD EPYC, Intel Xeon).", "HSE06 single point, 4 runs (153 atoms): 375 to 753 s each on 16 vCPUs (AMD EPYC, Intel Xeon)."]}